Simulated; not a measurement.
{"material": "Ce(111) on LiCl(110) (rock salt structure)", "family": "metal films on oxides and halides", "design": {"metal": "Ce(111)", "substrate": "LiCl(110)"}, "interface": "Ce(111) on LiCl(110) (rock salt structure)", "metal_structure": "fcc", "model": "A clean film on a clean face, at 0 K. It is strained to a common cell with at least six of its atoms to a layer, and never to a smaller one or a multiple of that, even where the two lattices match, so it usually meets the face at many different sites. The work of adhesion is the work to part them, or twice the metal's surface energy if that is less. The contact angle follows from it by the Young–Dupré equation.", "method": "r²SCAN+rVV10 with PAW at 450 eV, in the DFT code. The learned potential PET-MAD searched for the face's reconstruction and the film's placing, and DFT relaxed the lowest that it found, with the ceramic's lower half held and the film's outer layers rigid. There is no dipole correction. Each material's crystal and surface energy, and an insulator's band edges, were calculated once beforehand, and aren't among this design's timed runs.", "check_against_measurements": {"summary": "The work of adhesion was compared with published wetting, mostly read at second hand (Harding 1970, Ogino 1973, Li 1992, Gladkikh 2015, and others). Nearly all is of liquid drops, whose works were divided by 0.78, the median ratio of the liquids' measured tensions to the calculated surface energies. On 46 pairs, changes were 0.73 J/m² off, against 0.84 for predicting none, but changes of substrate alone were no better than predicting none, and Fe, Co and Ni on silica came out about 1 J/m² too low. So the least change is supported only for a change of metal. A single contact angle, fitted to all pairs, does better, at 0.60. Pairs that reacted in the laboratory were left out, though some are allowed here, such as Ti on MgO. The angle was not scored, and the height and the barrier are unchecked. Three pairs that were found later, on Y₂O₃ and BaTiO₃, were missed by 0.4 to 0.6 J/m², and leave those figures nearly as they are. Only 16 of the listed crystals were compared, so the rest are unchecked, as are films of Sb, Bi and compounds.", "properties": {"work of adhesion": {"bar": "missed, with an error in a change of 0.73 J/m² where at most 0.45 was allowed, and 73% of signs right where 80% were needed", "least_change_taken_as_resolved": "0.8 J/m²"}}, "failed": {"a work of adhesion's change between two substrates": "an error in a change of 0.68 J/m², against a bar of 0.45 and 0.60 for predicting no change"}}, "work_of_adhesion_J_per_m2": 0.67, "work_to_part_J_per_m2": 0.67, "work_to_part_before_sides_relax_J_per_m2": 0.77, "work_to_part_by_PET_MAD_J_per_m2": 0.8, "given_back_as_sides_relax_J_per_m2": {"film": 0.06, "ceramic": 0.04}, "contact_angle_degrees": 122, "metal_surface_energy_J_per_m2": 1.44, "ceramic_surface_energy_mean_of_both_faces_J_per_m2": 0.5, "first_layer_above_highest_ceramic_atom_angstrom": 2.66, "first_layer_to_nearest_ceramic_atom": {"Ce–Cl": {"least_angstrom": 2.95, "mean_angstrom": 3.33, "film_atoms": 10, "film_atoms_near_the_least": 6, "near_means_within_angstrom": 0.35}, "Ce–Li": {"least_angstrom": 3.25, "mean_angstrom": 3.5, "film_atoms": 10, "film_atoms_near_the_least": 6, "near_means_within_angstrom": 0.35}}, "in_the_top_angstrom_of_a_cell_of_the_bare_face": "1 Cl and 1 Li", "area_angstrom2": 91.2, "film_principal_strains": [0.0405, -0.0515], "angle_as_laid_between_film_shortest_in_plane_bond_and_face_shortest_repeat_degrees": 8.9, "k_mesh": [4, 2, 1], "electron_barrier_with_HSE06_edges_eV": 2.5, "ceramic_HSE06_gap_on_its_mesh_eV": 7.91, "barrier_range_over_the_middle_atoms_eV": 0.35, "barrier_definition": "The bulk's HSE06 conduction edge, lined up on the electrostatic potential at the slab's middle atoms, less the slab's r²SCAN+rVV10 Fermi level. The range is the span of those atoms' line-ups. That span is between single sites of a thin, relaxed slab, and isn't the mean's error. In 173 test designs the innermost atoms alone moved the mean by at most about 0.25 eV.", "bulk_HSE06_and_r2SCAN_edges_seconds_on_16_CPUs": 10, "crystals": ["LiCl is indexed in Fm-3m, with a = 5.080 Å, as DFT relaxed it. It started from the Crystallography Open Database's entry 1010326, which PET-MAD relaxed first."], "structure_relaxed_by_PET_MAD": {"cell_angstrom": [[3.592, 5.08, 0.0], [-10.776, 10.16, 0.0], [0.0, 0.0, 29.255]], "elements": ["Cl", "Cl", "Cl", "Cl", "Cl", "Li", "Li", "Li", "Li", "Li", "Cl", "Cl", "Cl", "Cl", "Cl", "Li", "Li", "Li", "Li", "Li", "Cl", "Cl", "Cl", "Cl", "Cl", "Li", "Li", "Li", "Li", "Li", "Cl", "Cl", "Cl", "Cl", "Cl", "Li", "Li", "Li", "Li", "Li", "Cl", "Cl", "Cl", "Cl", "Cl", "Li", "Li", "Li", "Li", "Li", "Ce", "Ce", "Ce", "Ce", "Ce", "Ce", "Ce", "Ce", "Ce", "Ce", "Ce", "Ce", "Ce", "Ce", "Ce", "Ce", "Ce", "Ce", "Ce", "Ce", "Ce", "Ce", "Ce", "Ce", "Ce", "Ce", "Ce", "Ce", "Ce", "Ce", "Ce", "Ce", "Ce", "Ce", "Ce", "Ce", "Ce", "Ce", "Ce", "Ce"], "positions_angstrom": [[-7.192, 12.697, 5.5], [-3.6, 7.617, 5.5], [-7.192, 7.617, 5.5], [-0.008, 2.537, 5.5], [-0.008, 7.617, 5.5], [-7.189, 10.146, 5.786], [-3.597, 5.066, 5.786], [-3.597, 10.146, 5.786], [-7.189, 15.226, 5.786], [-0.005, 5.066, 5.786], [-5.394, 10.158, 7.337], [-1.802, 5.078, 7.337], [-1.802, 10.158, 7.337], [-8.986, 10.158, 7.337], [1.79, 5.078, 7.337], [-5.405, 12.692, 7.188], [-1.813, 7.612, 7.188], [-5.405, 7.612, 7.188], [1.779, 2.533, 7.188], [-1.813, 2.533, 7.188], [-7.184, 12.7, 9.146], [-3.592, 7.62, 9.146], [-7.184, 7.62, 9.146], [0.0, 2.54, 9.146], [0.0, 7.62, 9.146], [-7.184, 10.16, 9.146], [-3.592, 5.08, 9.146], [-3.592, 10.16, 9.146], [0.0, 0.0, 9.146], [0.0, 5.08, 9.146], [-5.388, 10.144, 10.988], [-1.752, 5.078, 11.029], [-1.79, 10.126, 10.962], [-8.981, 10.173, 10.971], [1.785, 5.117, 11.022], [-5.396, 12.685, 10.833], [-1.877, 7.642, 10.844], [-5.4, 7.629, 10.863], [1.81, 2.526, 10.863], [-1.747, 2.568, 10.874], [-7.262, 12.667, 12.731], [-3.619, 7.606, 12.701], [-7.28, 7.596, 12.633], [-0.034, 2.459, 12.976], [0.021, 7.776, 13.166], [-7.125, 10.124, 12.657], [-3.621, 5.156, 12.567], [-3.57, 10.15, 12.651], [-7.126, 15.199, 12.602], [0.042, 5.331, 12.622], [3.699, 11.162, 15.824], [2.043, 9.037, 15.348], [-1.154, 9.517, 15.819], [0.45, 11.729, 15.521], [-2.584, 12.663, 15.336], [-5.786, 13.159, 15.29], [-0.976, 14.837, 16.056], [-4.251, 15.332, 16.047], [3.341, 5.672, 15.827], [5.348, 8.574, 15.228], [4.842, 10.266, 18.258], [3.41, 7.767, 18.18], [0.011, 8.49, 18.094], [1.764, 10.634, 18.494], [-1.396, 11.474, 18.456], [-4.568, 11.877, 18.339], [0.254, 13.772, 18.282], [-3.084, 14.32, 18.41], [-6.304, 14.745, 18.441], [-4.314, 17.517, 18.318], [3.01, 4.008, 21.087], [4.806, 6.548, 21.087], [1.573, 7.056, 21.087], [3.369, 9.596, 21.087], [0.136, 10.104, 21.087], [-3.097, 10.612, 21.087], [1.932, 12.644, 21.087], [-1.301, 13.152, 21.087], [-4.534, 13.66, 21.087], [-2.738, 16.2, 21.087], [3.488, 11.459, 23.755], [1.693, 8.919, 23.755], [-1.54, 9.427, 23.755], [0.256, 11.967, 23.755], [-2.977, 12.475, 23.755], [-6.21, 12.983, 23.755], [-1.181, 15.015, 23.755], [-4.414, 15.523, 23.755], [3.129, 5.871, 23.755], [4.925, 8.411, 23.755]]}, "structure_relaxed_by_DFT": {"cell_angstrom": [[3.592, 5.08, 0.0], [-10.776, 10.16, 0.0], [0.0, 0.0, 29.255]], "elements": ["Cl", "Cl", "Cl", "Cl", "Cl", "Li", "Li", "Li", "Li", "Li", "Cl", "Cl", "Cl", "Cl", "Cl", "Li", "Li", "Li", "Li", "Li", "Cl", "Cl", "Cl", "Cl", "Cl", "Li", "Li", "Li", "Li", "Li", "Cl", "Cl", "Cl", "Cl", "Cl", "Li", "Li", "Li", "Li", "Li", "Cl", "Cl", "Cl", "Cl", "Cl", "Li", "Li", "Li", "Li", "Li", "Ce", "Ce", "Ce", "Ce", "Ce", "Ce", "Ce", "Ce", "Ce", "Ce", "Ce", "Ce", "Ce", "Ce", "Ce", "Ce", "Ce", "Ce", "Ce", "Ce", "Ce", "Ce", "Ce", "Ce", "Ce", "Ce", "Ce", "Ce", "Ce", "Ce", "Ce", "Ce", "Ce", "Ce", "Ce", "Ce", "Ce", "Ce", "Ce", "Ce"], "positions_angstrom": [[-7.192, 12.697, 5.5], [-3.6, 7.617, 5.5], [-7.192, 7.617, 5.5], [-0.008, 2.537, 5.5], [-0.008, 7.617, 5.5], [-7.189, 10.146, 5.786], [-3.597, 5.066, 5.786], [-3.597, 10.146, 5.786], [-7.189, 15.226, 5.786], [-0.005, 5.066, 5.786], [-5.394, 10.158, 7.337], [-1.802, 5.078, 7.337], [-1.802, 10.158, 7.337], [-8.986, 10.158, 7.337], [1.79, 5.078, 7.337], [-5.405, 12.692, 7.188], [-1.813, 7.612, 7.188], [-5.405, 7.612, 7.188], [1.779, 2.533, 7.188], [-1.813, 2.533, 7.188], [-7.184, 12.7, 9.146], [-3.592, 7.62, 9.146], [-7.184, 7.62, 9.146], [0.0, 2.54, 9.146], [0.0, 7.62, 9.146], [-7.184, 10.16, 9.146], [-3.592, 5.08, 9.146], [-3.592, 10.16, 9.146], [0.0, 0.0, 9.146], [0.0, 5.08, 9.146], [-5.35, 10.146, 10.904], [-1.739, 5.079, 10.944], [-1.742, 10.158, 10.893], [-8.984, 10.134, 10.93], [1.815, 5.07, 10.941], [-5.399, 12.662, 10.933], [-1.76, 7.632, 10.972], [-5.355, 7.617, 10.922], [1.776, 2.495, 10.988], [-1.785, 2.541, 11.034], [-7.226, 12.56, 12.72], [-3.552, 7.659, 12.662], [-7.162, 7.582, 12.607], [-0.038, 2.51, 12.935], [0.023, 7.729, 12.833], [-7.071, 10.041, 12.561], [-3.544, 5.192, 12.564], [-3.47, 10.2, 12.553], [-7.126, 15.033, 12.598], [0.081, 5.085, 12.605], [3.423, 11.556, 15.601], [1.668, 8.964, 15.54], [-1.523, 9.384, 15.696], [0.274, 12.018, 15.54], [-2.93, 12.468, 15.484], [-6.091, 13.112, 15.488], [-1.207, 14.947, 15.761], [-4.553, 15.442, 15.714], [2.961, 5.855, 15.618], [5.028, 8.662, 15.47], [4.413, 10.776, 18.106], [2.627, 8.254, 17.999], [-0.605, 8.739, 18.148], [1.186, 11.269, 18.033], [-2.08, 11.8, 18.016], [-5.32, 12.315, 18.019], [-0.25, 14.295, 18.164], [-3.491, 14.818, 18.122], [-6.728, 15.327, 18.095], [-4.959, 17.94, 17.976], [2.509, 4.296, 20.704], [4.305, 6.836, 20.704], [1.072, 7.344, 20.704], [2.868, 9.884, 20.704], [-0.364, 10.392, 20.704], [-3.597, 10.9, 20.704], [1.432, 12.931, 20.704], [-1.801, 13.439, 20.704], [-5.034, 13.947, 20.704], [-3.238, 16.487, 20.704], [2.988, 11.746, 23.372], [1.192, 9.206, 23.372], [-2.041, 9.714, 23.372], [-0.245, 12.254, 23.372], [-3.478, 12.762, 23.372], [-6.71, 13.27, 23.372], [-1.682, 15.302, 23.372], [-4.914, 15.81, 23.372], [2.629, 6.158, 23.372], [4.425, 8.698, 23.372]]}, "run_times": ["search of a film's placings with PET-MAD (90 atoms): 60 s on 16 vCPUs (Intel Xeon).", "r²SCAN+rVV10 relaxation of a slab, 7 runs (40 to 90 atoms): 2,686 to 5,198 s each on 16 vCPUs (AMD EPYC, Intel Xeon).", "r²SCAN+rVV10 relaxation of a slab, 2 runs (50 atoms): 29 to 63 s each on 16 vCPUs (AMD EPYC).", "r²SCAN+rVV10 levels of a slab (90 atoms): 496 s on 16 vCPUs (AMD EPYC)."]}